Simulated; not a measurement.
{"property": "capture of carriers at a defect's level", "host": "monoclinic HfO₂", "formula": "HfO2", "space_group": "P2_1/c", "defect": "a vacancy of O next to an interstitial H", "symbol": "v_O–H_i", "level": "(+3/+2)", "lies_on": "site 2 of O's 2 kinds (3 Hf at a mean 2.08 Å in the crystal)", "series": ["Capture at the levels of v_O–H_i in monoclinic HfO₂", "Capture at the (+3/+2) level of v_O in monoclinic HfO₂, alone and with a neighbouring defect", "Capture at the (+3/+2) level of H_i in monoclinic HfO₂, alone and with a neighbouring defect"], "method": "Every value is calculated by DFT, and not measured, in our plane-wave PAW DFT code. Each is under its method's name: the screened hybrid HSE06; DD-r²SCAN, which is r²SCAN with a share of 1/ε∞ = 0.22 of unscreened exact exchange; the middle-range hybrid HISS; or plain r²SCAN, whose gap is too narrow. The cell has 144 sites, on r²SCAN's lattice, with one mean-value k-point and smooth cutoffs centred on 510 eV (HSE06 and HISS) and 540 eV (DD-r²SCAN and r²SCAN). Each charge's start came from a search of many sites, shapes and spins in r²SCAN and HSE06, on an earlier build. HSE06 relaxed those starts. To find two states that a downhill path joins, one charge's structure is then given the other charge and relaxed. Each method relaxed both states at those spins, and followed each along the line through the minima, with closed shells kept unpolarised. Lower electronic states were searched for at both minima's structures, and not at the other points. The points take a looser SCF tolerance than the default, which moved a test's energy by under 0.2 meV. Where the carrier leaves its orbital on the defect, the difference of the two curves is extended as a straight line. Levels have Kumagai and Oba's correction (Phys. Rev. B 89, 195205), and count from that method's own band edges. The ions beyond the cell are added, as a second vibration that a point charge displaces, to the relaxation energies, Huang–Rhys factors, light, barriers and cross-sections. Cross-sections follow Alkauskas, Yan and Van de Walle (Phys. Rev. B 90, 075202), on each method's anharmonic curves. All take HSE06's electron–phonon coupling with the bands within 26 meV of the edge, uncorrected for the cell's charge, and a point charge's Sommerfeld factor at HSE06's harmonic mean mass. That analysis is by our own code. There is no spin–orbit coupling, dispersion term, vibrational entropy or narrowing of the gap by vibrations.", "lab_check": {"result": "This kind missed most of the marks that were set before it was compared with measurements. Only its levels passed. The figures are HSE06's, mostly for Si, Ge and GaN, and no gate oxide or silicon nitride was checked.", "levels": "Passed in HSE06 and DD-r²SCAN, and missed in the other two. 55 of 57 were found, and missed by 0.13 eV on average (10% of the gap), and by up to 0.67. DD-r²SCAN's missed by 0.13, HISS's by 0.18 and r²SCAN's by 0.28. Differences within a host missed by 0.14 eV, which is 90% of their mean size, though those over 0.2 eV had the right sign in 93% of pairs. The only three in oxides (Ga₂O₃ and ZnO) were all about 0.4 eV too shallow (34 to 71% of their depth). HSE06's gaps of GaN and AlN are 8% too narrow, and the other hybrids' 5 to 16% too wide. Oxides' gaps may be further off.", "relaxation_energies": "Missed. 20 were too large by 0.17 eV on average (53% of the measured mean), as an offset and not a factor, and the other hybrids' were larger still. In GaN about 0.07 eV of that comes from how the measured ones are defined. Changes within a host were good to 28%, and those over 0.1 eV had the right sign in 96% of pairs. Ten phonon energies were 37% too low, largely as they leave out the ions beyond the cell.", "light": "Missed. All 16 energies were too low, by 0.45 eV on average (17%; DD-r²SCAN's missed by 12% and HISS's by 11%) and by up to 1.3 in ZnO, though changes over 0.2 eV within a host all had the right sign. Ten widths in GaN were within 11% on average, but their order was unreliable.", "cross_sections": "Missed badly. 30 of 44 got a value. The 16 that release under three times their relaxation energy were off by a median factor of 10, and by up to 10⁵. The other 14 were off by a median factor of about 6,000, and by up to 10¹⁰ or more, nearly all too low, as were all 7 at attractive centres.", "barriers": "Missed. The cross-sections' own had a value for only 11, which missed by 0.02 eV on average, or as much as their size. Of the 16 classical barriers on the curves, 8 were under 0.1 eV, and the rest were 0.12 to 2.3 eV. So a high barrier or a small cross-section here doesn't show that the real capture is slow."}, "known_error": "A random sample, of 69 levels of 25 defects, was repeated in HSE06 in a cell about twice as large, at one k-point. In gaps over 2 eV the levels moved by 0.3% of the gap on average, the relaxation energies by 1.5% of their mean and the barriers by 5% of theirs. In narrower gaps those were 1.3%, 7% and 27%, the last mostly in a few cases. Cross-sections typically moved under twofold, but at worst by over 10⁵ (in Ge). By the later, fuller set of those repeats, about one in nine distances between the minima, and one in seven Huang–Rhys factors, moved by 10% or more. Searching 26 crossings in all coordinates changed their barriers by about 20% of their mean, and lowered 5 by over 0.1 eV. In a small cell, VASP's HSE06 repeated 172 sums of the two relaxation energies to 0.3% of their mean in the wider gaps, and to 0.5% in the narrower. In one more it ended in another electronic state, and was 55% higher. A barrier that rests on an extended curve is rough. Searching 61 defects again, with three times the random moves, found a lower state at 7 of their 183 stable charges (4%).", "definitions": "Q is the mass-weighted distance along the straight line from the higher charge's minimum (x = 0) to the lower's (x = 1). A charge's relaxation energy is its energy at the other's structure above its own minimum. Its phonon energy is from the cell's curvature along Q about that minimum, and its Huang–Rhys factor counts the phonons in its relaxation. A barrier on the curves is the least classical energy at which the two states meet, with the carrier at its band's edge. Tunnelling or a crossing off the line can make a real activation energy far lower, and a repulsive centre's field adds to it. Marcus's is (released − λ)²/4λ, for the mean relaxation energy λ, where the two are within twofold. A capture is inverted if it releases more than the final charge's relaxation energy. Light's energies are vertical ones, between the level and that band's edge. They're given where they lie in the gap and both charges keep the carrier on the defect, and don't show that it glows. A width is at half height, for a Gaussian. It takes one vibration along the line for all those in the cell, and so is narrower than they would give wherever soft and stiff ones both take part. A cross-section is for direct capture by many phonons alone, into one final structure, and is the coefficient over √(3kT/m), with the density-of-states mass. It leaves out capture through excited or hydrogen-like states, other vibrations, Auger capture and light, so a real one can be far larger. The carrier is taken to be in its band, though many oxides trap holes by themselves. A host's atom between the sites, with an empty site beside it, has sometimes just swung aside by about 1 Å, with its bonds whole. A small v is a vacancy.", "notes_with_values_in_HSE06_unless_they_name_another_method": ["In this host HSE06 traps a hole with no defect, about 0.11 eV from its band's edge. So a defect binds one only by as much as its level is deeper than that.", "Some of these results are doubtful; see the notes after them."], "band_gap_eV": {"HSE06": 5.72, "DD-r²SCAN": 6.58, "HISS": 6.58, "r²SCAN": 4.59}, "level_above_valence_band_eV": {"HSE06": 3.54, "DD-r²SCAN": 3.95, "HISS": 4.14, "r²SCAN": 2.74}, "distance_between_the_minima_u½Å": {"HSE06": 3.69, "DD-r²SCAN": 3.67, "HISS": 3.7, "r²SCAN": 3.64}, "longest_move_of_an_atom_Å": {"HSE06": 0.23, "DD-r²SCAN": 0.23, "HISS": 0.23, "r²SCAN": 0.22}, "part_of_each_relaxation_energy_from_ions_beyond_the_cell_eV": 0.28, "states": [{"charge": 3, "net_spin_μB": 0, "structure_in_HSE06": "One H lies between the sites, with 1 O at 0.98 Å. A 3-fold site of O is empty, 3.11 Å from the H.", "relaxation_energy_eV": {"HSE06": 1.27, "DD-r²SCAN": 1.31, "HISS": 1.36, "r²SCAN": 1.2}, "phonon_energy_meV": {"HSE06": 25, "DD-r²SCAN": 25, "HISS": 26, "r²SCAN": 24}, "Huang_Rhys_factor": {"HSE06": 43.0, "DD-r²SCAN": 44.0, "HISS": 45.0, "r²SCAN": 41.0}}, {"charge": 2, "net_spin_μB": 1, "structure_in_HSE06": "One H lies between the sites, with 1 O at 0.98 Å. A 3-fold site of O is empty, 3.12 Å from the H.", "relaxation_energy_eV": {"HSE06": 1.26, "DD-r²SCAN": 1.31, "HISS": 1.35, "r²SCAN": 1.18}, "phonon_energy_meV": {"HSE06": 26, "DD-r²SCAN": 26, "HISS": 27, "r²SCAN": 25}, "Huang_Rhys_factor": {"HSE06": 42.0, "DD-r²SCAN": 43.0, "HISS": 44.0, "r²SCAN": 40.0}}], "electron_capture": {"reaction": "v_O–H_i(+3) + e⁻ → v_O–H_i(+2)", "centre": "attractive", "energy_released_eV": {"HSE06": 2.18, "DD-r²SCAN": 2.63, "HISS": 2.44, "r²SCAN": 1.85}, "barrier_rests_on_an_extended_curve_in": "DD-r²SCAN, HISS and r²SCAN", "Marcus's_barrier_eV": {"HSE06": 0.16, "DD-r²SCAN": 0.34, "HISS": 0.22, "r²SCAN": 0.09}, "emitted_light_eV": {"HSE06": 0.92, "DD-r²SCAN": 1.33, "HISS": 1.09, "r²SCAN": 0.67}, "its_width_at_0_K_eV": {"HSE06": 0.5, "DD-r²SCAN": 0.51, "HISS": 0.52, "r²SCAN": 0.48}, "absorbed_light_that_frees_the_carrier_eV": {"HSE06": 3.45, "DD-r²SCAN": 3.94, "HISS": 3.79, "r²SCAN": 3.05}, "doubts_on_the_cross_section": "An attractive centre often captures much faster through its hydrogen-like states.", "direct_multiphonon_cross_section_at_300_K_cm²": {"HSE06": 3.9e-16, "DD-r²SCAN": 3.4e-18, "HISS": 9.1e-17, "r²SCAN": 4e-15}, "its_range_among_the_hybrids_in_decades": 2.1, "in_HSE06": {"coupling_eV_per_u½Å": 0.0073, "coupling_taken_at": "v_O–H_i(+2)", "Sommerfeld_factor_at_300_K": 31.0, "coefficient_at_300_K_cm³_per_s": 3.7e-09, "cross_section_cm²": {"150 K": 2.1e-16, "450 K": 7.4e-16}, "its_activation_energy_near_300_K_eV": 0.04}}, "hole_capture": {"reaction": "v_O–H_i(+2) + h⁺ → v_O–H_i(+3)", "centre": "repulsive", "energy_released_eV": {"HSE06": 3.54, "DD-r²SCAN": 3.95, "HISS": 4.14, "r²SCAN": 2.74}, "Marcus's_barrier_eV": {"HSE06": 1.02, "DD-r²SCAN": 1.34, "HISS": 1.43, "r²SCAN": 0.5}, "emitted_light_eV": {"HSE06": 2.27, "DD-r²SCAN": 2.64, "HISS": 2.78, "r²SCAN": 1.54}, "its_width_at_0_K_eV": {"HSE06": 0.51, "DD-r²SCAN": 0.52, "HISS": 0.53, "r²SCAN": 0.5}, "absorbed_light_that_frees_the_carrier_eV": {"HSE06": 4.8, "DD-r²SCAN": 5.25, "HISS": 5.49, "r²SCAN": 3.92}, "doubts_on_the_cross_section": "A point charge overstates the repulsion of so heavy or weakly screened a carrier.", "direct_multiphonon_cross_section_at_300_K_cm²": {"HSE06": "under 1e-24", "DD-r²SCAN": "under 1e-24", "HISS": "under 1e-24", "r²SCAN": "under 1e-24"}, "in_HSE06": {"coupling_eV_per_u½Å": 0.0065, "coupling_taken_at": "v_O–H_i(+3)", "Sommerfeld_factor_at_300_K": 6.9e-06}}, "agreement_between_methods": {"the_level_lies": {"in the gap's upper half": "HSE06, DD-r²SCAN, HISS and r²SCAN"}, "the_lower_barrier_on_the_curves_is": {"the electron's": "HSE06, DD-r²SCAN, HISS and r²SCAN"}, "the_electron's_capture_is": {"inverted": "HSE06, DD-r²SCAN, HISS and r²SCAN"}, "the_hole's_capture_is": {"inverted": "HSE06, DD-r²SCAN, HISS and r²SCAN"}, "range_of_λ_among_the_hybrids_as_percent_of_its_mean": 7}, "atoms_in_HSE06": {"orbital_that_takes_the_carrier": "By Löwdin's projections at x = 0.5 and one k-point, which can make like atoms differ, it has 32% on Hf3 (mostly d), 23% on Hf2 (mostly d) and 20% on Hf1 (mostly d), and 3% on the half of the atoms that is furthest from the defect.", "bonds_and_near_distances_that_change_most_Å_from_+3_to_+2": ["Hf1–Hf3 4.377 → 4.120", "Hf2–Hf1 3.792 → 3.575", "Hf7–O3 2.432 → 2.242", "Hf2–Hf3 3.617 → 3.428", "Hf1–O11 2.026 → 2.114", "Hf3–O8 2.121 → 2.198", "Hf8–O5 2.165 → 2.090", "Hf3–O9 2.010 → 2.076", "Hf2–O10 2.025 → 2.082"], "shortest_distances_between_a_vacancy's_neighbours_Å": ["Hf–Hf 3.62 → 3.43 (3.31 in the perfect crystal)", "Hf–Hf 3.79 → 3.58 (3.41 in the perfect crystal)", "Hf–Hf 4.38 → 4.12 (3.91 in the perfect crystal)"], "columns": "atom | place at x = 0, in Å from the defect's middle | move to x = 1, in Å | moments at x = 0 and 1, in μB | Bader charges likewise", "nearest_atoms": ["H1 | -0.25 -0.44 -1.47 | -0.02 0.04 -0.02 | 0.00 0.00 | 0.61 0.61", "O1 | 0.09 -1.17 -2.03 | -0.01 0.02 0.02 | 0.00 0.00 | -1.33 -1.33", "O2 | 0.60 1.09 -0.93 | 0.03 0.07 -0.09 | 0.00 0.02 | -1.39 -1.40", "O3 | 2.18 0.86 2.24 | 0.20 0.05 0.09 | 0.00 0.04 | -1.42 -1.45", "Hf1 | 1.54 2.13 0.65 | -0.07 -0.10 0.07 | 0.00 0.21 | 2.75 2.64", "Hf2 | 1.01 -0.31 3.51 | -0.02 0.05 -0.08 | 0.00 0.23 | 2.75 2.54", "Hf3 | -1.72 -0.75 1.18 | 0.13 0.06 0.03 | 0.00 0.27 | 2.72 2.50", "Hf4 | 2.02 -0.15 -1.86 | -0.01 -0.01 0.00 | 0.00 0.01 | 2.77 2.77", "O4 | -1.68 0.91 -2.81 | 0.00 0.00 -0.01 | 0.00 0.00 | -1.41 -1.41", "O5 | -0.71 -1.21 2.96 | -0.01 -0.05 0.09 | 0.00 0.03 | -1.38 -1.39", "O6 | -0.30 -2.01 0.45 | 0.00 -0.06 0.02 | 0.00 0.01 | -1.37 -1.37", "O7 | -2.12 0.77 -0.20 | 0.01 0.03 0.00 | 0.00 0.01 | -1.41 -1.42", "Hf5 | -1.12 -2.88 -1.38 | 0.00 0.00 0.01 | 0.00 0.00 | 2.79 2.78", "Hf6 | -0.63 -0.59 -4.08 | 0.00 0.00 0.00 | 0.00 0.00 | 2.78 2.78", "O8 | -2.68 -1.73 -0.43 | 0.04 0.03 0.01 | 0.00 0.01 | -1.40 -1.40", "O9 | -3.10 -1.81 2.18 | 0.04 0.03 0.00 | 0.00 0.01 | -1.37 -1.39", "O10 | 1.66 -1.70 4.83 | -0.02 0.02 -0.04 | 0.00 0.01 | -1.39 -1.40", "Hf7 | 3.20 2.41 3.82 | -0.01 -0.02 -0.01 | 0.00 0.01 | 2.78 2.78", "O11 | 2.52 3.51 -0.46 | -0.03 -0.03 0.03 | 0.00 0.01 | -1.39 -1.40", "Hf8 | -1.90 -2.81 3.81 | -0.01 0.01 0.00 | 0.00 0.01 | 2.79 2.78"]}, "curves_in_HSE06": {"columns": "x | Q in u½Å | the cell's energy in eV above its own minimum, of v_O–H_i(+3) | of v_O–H_i(+2). Brackets mark a point that the curve leaves out, as one charge's electrons are changing their state there or before it, and a dash one that wasn't obtained.", "points": ["-1.61 | -5.93 | 2.604 | –", "-1.18 | -4.37 | 1.403 | –", "-0.78 | -2.87 | 0.602 | (2.382)", "-0.38 | -1.39 | 0.140 | 1.756", "0.00 | 0.00 | 0.000 | 0.980", "0.25 | 0.92 | 0.062 | 0.565", "0.50 | 1.84 | 0.247 | 0.256", "0.75 | 2.77 | 0.556 | 0.065", "1.00 | 3.69 | 0.988 | 0.000", "1.37 | 5.04 | 1.850 | 0.147", "1.74 | 6.42 | 2.997 | 0.608", "2.11 | 7.80 | 4.429 | 1.408", "2.50 | 9.22 | 6.195 | 2.608"]}, "host_crystal": {"primitive_cell_Å": ["5.1136 0.0000 -0.0068", "0.0000 5.1816 0.0000", "-0.8647 0.0000 5.2237"], "supercell_matrix": [[-1, 2, -1], [1, 2, 1], [2, -1, -1]], "nearest_image_Å": 12.4, "means_over_directions_in_r²SCAN": {"optical_permittivity": 4.55, "static_permittivity": 17.6, "mean_longitudinal_optical_phonon_meV": 83}, "masses_of_one_band_and_valley_in_HSE06": {"electron": {"density_of_states": 1.6, "harmonic_mean": 1.3}, "hole": {"density_of_states": 3.1, "harmonic_mean": 2.7}}}, "notes_on_the_results": {"notes_with_values_in_HSE06_unless_they_name_another_method": ["v_O–H_i(+2) is never the lowest charge (a negative U), by at least 1.27 eV: +3 and +1 are equal at 2.27 eV from the valence band's edge.", "In the search for starts this pair at +3 and +2 lay above its separated parts at every Fermi level, so there it isn't bound, and would last only while they can't move."]}, "run_times": ["HSE06 relaxation and search for lower electronic states in our DFT code, 3 runs (144 atoms): 28 to 33 s each on one H100.", "HSE06 in our DFT code: both charges' relaxations, the points of both curves, and the searches for lower electronic states (144 atoms): 205 s on one H100.", "HSE06 relaxation of the perfect supercell, and band edges in the primitive cell, in our DFT code (144 atoms): 19 s on one H200.", "HSE06 electron–phonon couplings with the band edges in our DFT code (144 atoms): 177 s on one H100.", "DD-r²SCAN in our DFT code: both charges' relaxations, the points of both curves, and the searches for lower electronic states (144 atoms): 277 s on one H100.", "DD-r²SCAN relaxation of the perfect supercell, and band edges in the primitive cell, in our DFT code (144 atoms): 17 s on one H200.", "HISS in our DFT code: both charges' relaxations, the points of both curves, and the searches for lower electronic states (144 atoms): 277 s on one H100.", "HISS relaxation of the perfect supercell, and band edges in the primitive cell, in our DFT code (144 atoms): 49 s on one H200.", "r²SCAN in our DFT code: both charges' relaxations, the points of both curves, and the searches for lower electronic states (144 atoms): 1,191 s on 32 vCPUs (AMD EPYC 9755).", "r²SCAN relaxation of the perfect supercell, and band edges in the primitive cell, in our DFT code (144 atoms): 20 s on 32 vCPUs (AMD EPYC)."]}